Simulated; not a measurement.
{"formula": "Fr2NaAlF6", "space_group": "R-3m", "property": "relaxed structure and formation energy", "method": {"name": "r²SCAN", "program": "dft", "known_error": "On oxides and halides in our tests, it missed measured formation enthalpies by 0.07 eV per atom and volumes by 1% on average."}, "notes": ["A learned potential took the relaxation's first steps, and DFT finished it. No distortion of lower symmetry was looked for, except any that an order of spins or orbitals brings, so the crystal may be unstable against one.", "The values with spin–orbit coupling rest on a further run, with no atom moved. All the others leave it out.", "The hull is built from a list of measured and predicted phases of these elements, in the same method. Most of those were relaxed by a learned potential and then loosely by DFT, which in a few left the potential's cell as it was.", "A label such as Fr1 counts that element's sites, in the structure's order.", "The formation energy is relative to bcc Fr (a calculated form, as the solid has never been made), bcc Na, fcc Al and F₂ molecules.", "Nearly all the compounds of Fr from which the hull is built are copies of like elements' compounds, so a missing competing phase is likelier than usual.", "Francium has no stable isotope, so this crystal is radioactive.", "The gap of a halide in r²SCAN is typically 25 to 35% too narrow, by our tests.", "With spin–orbit coupling a gap in r²SCAN is usually too narrow, so it needn't be nearer the real one than the gap without."], "values": {"formation_energy_eV_per_atom": -3.394, "energy_above_hull_meV_per_atom": 0, "band_gap_eV": 7.29, "gap_is_direct": false, "least_direct_gap_eV": 7.38, "density_g_per_cm3": 5.92, "volume_Å3_per_atom": 17.12, "magnetic_order": "none", "formation_energy_with_spin_orbit_eV_per_atom": -3.394, "band_gap_with_spin_orbit_eV": 6.99, "least_direct_gap_with_spin_orbit_eV": 7.01, "dimensions_of_bonding": 3, "is_polar": false, "nearest_neighbours_Å": {"Al–F": 1.82, "Na–F": 2.35, "Fr–F": 3.13}, "neighbours": {"Fr1": "12 F (3 at 3.13, 6 at 3.16 and 3 at 3.19 Å) [distorted FrF₁₂ anticuboctahedron]", "Fr2": "12 F (3 at 3.19, 6 at 3.20 and 3 at 3.36 Å) [distorted FrF₁₂ cuboctahedron]", "Na": "6 F at 2.35 Å [NaF₆ octahedron, angles 65 to 102°]", "Al1 and Al2": "6 F at 1.82 to 1.84 Å [AlF₆ octahedron]", "F1 and F2": "1 Al at 1.82 to 1.84 Å, 1 Na at 2.35 Å and 4 Fr at 3.13 to 3.36 Å"}, "shortest_distances_of_other_pairs_Å": {"Na–Al": 2.94, "Fr–Na": 3.64, "Fr–Al": 3.81}, "lowest_mixture_of_other_formulas": [{"formula": "Fr3AlF6", "space_group": "Fm-3m", "share_of_atoms": 0.667, "formation_energy_eV_per_atom": -3.351, "structure_is_by_analogy": true}, {"formula": "Na3AlF6", "space_group": "P2_1/c", "share_of_atoms": 0.333, "formation_energy_eV_per_atom": -3.403, "structure_is_from": "the Materials Project"}], "energy_above_that_mixture_meV_per_atom": -26}, "structure": {"cell": {"a": 6.284, "c": 30.042}, "sites": [["Fr", "6c", 0, 0, 0.1282], ["Fr", "6c", 0, 0, 0.2808], ["Na", "6c", 0, 0, 0.4021], ["Al", "3a", 0, 0, 0], ["Al", "3b", 0, 0, 0.5], ["F", "18h", 0.1338, 0.8662, 0.4637], ["F", "18h", 0.1392, 0.8608, 0.0346]], "relaxed_in": "r²SCAN", "before_relaxation": {"source": "a guess, made by putting other elements into another crystal's structure, with its cell estimated from like compounds, by learned potentials and a fit to DFT's volumes", "space_group": "R-3m", "cell": {"a": 6.249, "c": 30.197}, "sites": [["Fr", "6c", 0, 0, 0.128], ["Fr", "6c", 0, 0, 0.2813], ["Na", "6c", 0, 0, 0.4024], ["Al", "3a", 0, 0, 0], ["Al", "3b", 0, 0, 0.5], ["F", "18h", 0.137, 0.863, 0.4635], ["F", "18h", 0.1414, 0.8586, 0.035]]}}, "notes_on_the_results": {"notes": ["Through its 6 F, Na shares a face with 1 Al, and corners with 3 Al. Through its 6 F, Al1 shares corners with 6 Na. Through its 6 F, Al2 shares faces with 2 Na. That count leaves out Fr.", "Another structure of this formula, one built by analogy with a form of Cs₂NaAlF₆, in space group Fm-3m, lies 31 meV per atom above the crystal.", "The relaxed crystal is itself among the listed phases, one built by analogy with a form of Cs₂NaAlF₆.", "No moments survive from a start with parallel spins.", "The band gap is indirect, from a point near k = (0.29, 0, 1.5) to Γ. The least direct gap lies at Γ. Here k is in the reciprocal axes of the conventional cell."]}, "run_times": {"relaxation_and_ground_state": ["The learned potential PET-MAD, first guess at the structure, which DFT may not use (20 atoms): 11 s on 4 vCPUs (Intel Xeon).", "r²SCAN single point, 3 runs (20 atoms): from 6 s (25 k-points) to 23 s (36 k-points, spin-polarised) on 4 vCPUs (AMD EPYC), summing to 47 s.", "r²SCAN relaxation (20 atoms, 36 k-points, 8 steps): 26 s on 16 vCPUs (Intel Xeon).", "r²SCAN single point with band energies (20 atoms, 32 k-points, bands at 40 k-points): 17 s on 16 vCPUs (Intel Xeon).", "r²SCAN single point with band energies (20 atoms, 32 k-points, bands at 14 k-points): 17 s on 4 vCPUs (AMD EPYC).", "r²SCAN+SOC single point with band energies, 2 runs (20 atoms, 25 k-points): 36 s (bands at 9 k-points) and 95 s (with a search for the band edges over many further k-points) on 16 vCPUs (AMD EPYC).", "Together these used 51 vCPU-minutes."]}}